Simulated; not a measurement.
{"title": "The resistivity that dilute Sb adds to Au", "method": "Plane-wave PAW DFT in our DFT code, at 570 eV with a Fermi–Dirac smearing of 0.1 eV. In a small cell of 64 sites, r²SCAN relaxed each defect from one or more shaken starts with no symmetry, and the lowest end was searched for lower electronic and magnetic states in each functional but LAK, which is run without spin, and only where r²SCAN finds no moment. A moment that gains under 0.01 eV is dropped. That form, and up to two within 0.2 eV of it, were then relaxed with their symmetry held in a large cell of 216 sites at the crystal's own lattice, which chose between them. The resistivity is that of a lone defect in the infinite metal, to all orders in the large cell's self-consistent potential (on 4×4×4 k-points), and is averaged over its equivalent sites and orientations. One at.% is one defect for each 100 of the crystal's atoms. PBEsol, RPBE and LAK take the same structure, scaled to their own volume of the crystal. It's the cold, dilute limit, with no phonons, clusters or Kondo effect, and with no spin–orbit coupling unless that is named.", "our tests": "In our r²SCAN tests on about ten symmetric defects in six good metals, a denser mesh or a smearing of 0.04 eV changed the resistivity by at most 2%, and a cell of half the size by at most 4% (or 5% for one very weak scatterer). On 28 impurities' places, about twice as many fresh starts of the same kinds found nothing lower by more than about 0.01 eV, but other kinds of start often did. The functionals' spread is no bound on the error. Where H, B, C, N, O, F, P, S, Cl or Ar stands for a host atom, it was also searched from farther off that site. That found a lower form or pair at about one site in five, as their records say. Other guests had that search only in a few roomy hosts. About 600 of the searched sites also had a wider search in VASP, which led to a still lower form or pair at about 4% of them, so some of the rest probably have one too.", "lab check": "This method passed its lab check on elemental metals. The main method differed from the measured residual resistivities of 67 solutes and vacancies, in 12 elemental metals, by 30% on average, where our limit for passing is 35%. The 6 vacancies were off by a factor of 1.6 on average (5 too high), and the 12 solutes in cobalt by a factor of 1.6 on average (11 too low). The worst was a magnetic solute, too low by a factor of 4.9 in r²SCAN, but within a quarter in three other functionals. The main method differed from 6 less certain values, among them Ru's only two, by a factor of 2.3 on average. We found no measurement for Rh, Ir or a compound.", "host": {"formula": "Au", "structure": "fcc", "space group": "Fm-3m (225)", "a, b and c in r²SCAN, Å": [4.124, 4.124, 4.124]}, "defects": [{"defect": "Sb on the Au site", "the added resistivity in the dilute limit, in µΩ·cm per at.%, as a mean over directions": {"r²SCAN": 6.5, "PBEsol": 6.51, "RPBE": 6.84, "LAK": 6.94}, "the methods' range, as % of their mean": 7, "that resistivity from the small cell, in r²SCAN": {"relaxed": 6.6, "with the host's atoms left on their sites": 6.65, "relaxed, with spin–orbit coupling": 6.78}, "the relaxed defect, in r²SCAN": {"nearest atoms' distances from it, Å (and those of their sites in the perfect crystal)": ["12 Au at 2.97 (2.92)"], "largest move of a host atom, Å": 0.05, "swelling of the crystal at a fixed number of sites, Å³, from the stress": 7.5, "Bader charge, e": 0.67}, "search": {"starts": 1}}], "series": ["The resistivity of Sb in place of an atom in conductors for wiring", "The resistivity of foreign atoms on the Au site of Au"], "structures, in r²SCAN": {"crystal": {"primitive vectors, Å": [[0.0, 2.0622, 2.0622], [2.0622, 0.0, 2.0622], [2.0622, 2.0622, 0.0]], "atoms, Å": ["Au 0 0 0"], "supercell, in primitive vectors": [[6, 0, 0], [0, 6, 0], [0, 0, 6]]}, "Sb on the Au site": {"place in the crystal, Å": [0.0, 0.0, 0.0], "nearest atoms, from there": ["Sb 0 0 0", "Au 2.098 2.098 0", "Au -2.098 -2.098 0", "Au 2.098 0 2.098", "Au 0 -2.098 2.098", "Au -2.098 0 -2.098", "Au 0 2.098 -2.098", "Au 0 2.098 2.098", "Au -2.098 0 2.098", "Au -2.098 2.098 0", "Au 0 -2.098 -2.098", "Au 2.098 0 -2.098", "Au 2.098 -2.098 0", "Au 0 0 4.135", "Au 0 4.135 0", "Au -4.135 0 0", "Au 4.135 0 0", "Au 0 -4.135 0", "Au 0 0 -4.135"]}}, "run_times": ["r²SCAN relaxation of the perfect crystal in our DFT code (1 atoms): 6 s on 8 vCPUs (AMD EPYC).", "r²SCAN relaxations from several starts, without symmetry, in our DFT code (64 atoms): 704 s on 16 vCPUs (Intel Xeon 6975P-C).", "r²SCAN search for lower electronic states in our DFT code (64 atoms): 383 s on 16 vCPUs (Intel Xeon 6975P-C).", "PBEsol stresses of the perfect crystal, for its volume, in our DFT code (1 atoms): 8 s on 8 vCPUs (AMD EPYC).", "PBEsol search for lower electronic states in our DFT code (64 atoms): 331 s on 16 vCPUs (AMD EPYC 9755).", "RPBE stresses of the perfect crystal, for its volume, in our DFT code (1 atoms): 7 s on 8 vCPUs (AMD EPYC).", "RPBE search for lower electronic states in our DFT code (64 atoms): 395 s on 16 vCPUs (AMD EPYC 9755).", "r²SCAN relaxation in our DFT code (216 atoms): 383 s on 16 vCPUs (AMD EPYC 9755).", "r²SCAN residual resistivity in our DFT code, 3 runs (64 to 216 atoms): 60 to 732 s each on 16 vCPUs (AMD EPYC 9755, Intel Xeon 6975P-C).", "PBEsol residual resistivity in our DFT code (216 atoms): 321 s on 16 vCPUs (AMD EPYC 9R45).", "RPBE residual resistivity in our DFT code (216 atoms): 1,311 s on 16 vCPUs (AMD EPYC 9755).", "LAK stresses of the perfect crystal, for its volume, in our DFT code (1 atoms): 8 s on 8 vCPUs (AMD EPYC).", "LAK residual resistivity in our DFT code, in which at least one calculation stopped for want of memory: 334 s on 16 vCPUs (Intel Xeon 6975P-C).", "LAK residual resistivity in our DFT code (216 atoms): 48 s on one H100.", "r²SCAN+SOC residual resistivity in our DFT code (64 atoms): 577 s on 16 vCPUs (AMD EPYC 9755).", "r²SCAN single point on the perfect supercell in our DFT code, 2 runs (64 to 216 atoms): 9 to 58 s each on 16 vCPUs (AMD EPYC).", "PBEsol single point on the perfect supercell in our DFT code (216 atoms): 45 s on 16 vCPUs (AMD EPYC).", "RPBE single point on the perfect supercell in our DFT code (216 atoms): 45 s on 16 vCPUs (AMD EPYC).", "r²SCAN stresses of the perfect crystal, for its volume, in our DFT code (1 atoms): 6 s on 8 vCPUs (AMD EPYC)."]}